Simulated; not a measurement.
{"formula": "GaAl3P4", "space_group": "P-43m", "property": "a dopant's or impurity's charge states, levels and formation energy", "of": {"defect": "interstitial Cl"}, "series": ["Guests between the atoms in GaAl3P4 (P-43m)", "Cl between the atoms in different crystals"], "results": {"r²SCAN": {"method": {"name": "r²SCAN supercell at one k-point, searched from several starting structures in PBEsol, corrected for its size, and set against HSE06's band edges, with the energies of the states that are stable or nearly so from a larger supercell of 96 atoms", "program": "VASP 6.6.1 for the supercells and the alignment of the band edges, and our DFT code for the host's permittivities, gap in HSE06 and competing phases, with our own scripts for the search, the relaxations and the size correction", "known_error": "As it's run here, against 10 measured levels of interstitials (all in Si or Ge), this method was 0.08 eV off on average, or 7% of the gap (18% at worst), where guessing mid-gap is 27% off. Any that it didn't find in the gap (2) count as at its edge. That passed our mark. The tests of the method as it's run here weren't blind: the calculation, and our rules for which values count, were refined after results on those cases had been seen, though nothing was fitted to them. Formation energies were checked only for 8 interstitial 3d metals in Si, and were 0.43 eV (16%) from measured ones on average, and mostly too low.", "formation_energies": "They are VASP's, all lowered by 0.01 eV, which is our DFT code's difference from it on single points at a charge of +1, each with its own elements. That is because VASP's PAW files here are lighter."}, "values": {"host_band_gap_in_HSE06_eV": 2.31, "stable_charges": [1, -1], "transition_levels": [{"charges": "+1/-1", "above_valence_band_eV": 1.39, "below_conduction_band_eV": 0.92}], "formation_energy_with_fermi_level_at_valence_band_top_eV": {"+1": 2.92, "-1": 5.69}, "formation_energy_with_fermi_level_in_mid_gap_eV": 4.07, "growth_for_these_energies": {"favours_the_defect": "most", "chemical_potentials_from_elements_at_0_K_eV": {"Cl": -1.88}, "in_equilibrium_with": ["elemental P", "solid AlP from the Materials Project", "solid AlCl₃ from the Materials Project"]}}, "bader_charges": {"method": "Bader's partition of r²SCAN's density in our DFT code, on VASP's structures and spins, in units of e. They are usually much smaller than formal charges.", "by_the_cell's_charge": {"+1": {"guest": -0.77, "nearest_neighbours": [{"element": "Al", "count": 1, "mean_charge": 2.22, "in_the_perfect_crystal": 2.21}, {"element": "P", "count": 1, "mean_charge": -0.74, "in_the_perfect_crystal": -1.89}]}, "−1": {"guest": -1.01, "nearest_neighbours": [{"element": "Ga", "count": 1, "mean_charge": 0.94, "in_the_perfect_crystal": 0.93}, {"element": "Al", "count": 3, "mean_charge": 2.22, "in_the_perfect_crystal": 2.21}]}}}, "second_code": {"method": "Our DFT code repeated the stable states in r²SCAN as single points on VASP's structures and spins, with its own PAW files and its own energies of the elements. It then searched each for a lower electronic state, with the spin free and the atoms held. The structures, the band edges, any change in a larger supercell and any hydrogen-like estimate are taken from the first calculation, so those aren't checked.", "levels_above_valence_band": {"(+1/−1)": {"VASP_eV": 1.39, "dft_eV": 1.38, "difference_as_percent_of_the_gap": 0.0}}, "formation_energy_from_the_elements_in_mid_gap": {"VASP_eV": 2.2, "dft_eV": 2.19, "difference_as_percent": -0.3}, "search_by_charge": {"+1": "It found no state more than 0.05 eV lower.", "−1": "It found no state more than 0.05 eV lower."}}}, "HSE06": {"method": {"name": "HSE06 supercell at one k-point, with the atoms relaxed from where r²SCAN left them after a search in PBEsol, and corrected for its size, with r²SCAN's changes of energy in a larger supercell of 96 atoms", "program": "Our DFT code, after the semilocal runs in VASP 6.6.1, with our own scripts for the search, the relaxations and the size correction", "known_error": "As it's run here, against 9 measured levels of interstitials (all in Si or Ge), this method was 0.13 eV off on average, or 12% of the gap (28% at worst), where guessing mid-gap is 26% off. Any that it didn't find in the gap (2) count as at its edge. That missed our pass mark, since it lacked over a fifth of the levels. It gave no value for 1 more. The tests of the method as it's run here weren't blind: the calculation, and our rules for which values count, were refined after results on those cases had been seen, though nothing was fitted to them."}, "values": {"host_band_gap_eV": 2.31, "stable_charges": [1, -1], "transition_levels": [{"charges": "+1/-1", "above_valence_band_eV": 1.37, "below_conduction_band_eV": 0.94}]}}, "DD-RSH-CAM": {"method": {"name": "DD-RSH-CAM supercell at one k-point, with the atoms relaxed from where r²SCAN left them after a search in PBEsol, and corrected for its size, with r²SCAN's changes of energy in a larger supercell of 96 atoms", "program": "Our DFT code, after the semilocal runs in VASP 6.6.1, with our own scripts for the search, the relaxations and the size correction", "known_error": "As it's run here, against 9 measured levels of interstitials (all in Si or Ge), this method was 0.23 eV off on average, or 20% of the gap (54% at worst), and mostly too high, where guessing mid-gap is 26% off. Any that it didn't find in the gap (2) count as at its edge. That missed our pass mark, since it lacked over a fifth of the levels. It gave no value for 1 more. The tests of the method as it's run here weren't blind: the calculation, and our rules for which values count, were refined after results on those cases had been seen, though nothing was fitted to them."}, "values": {"host_band_gap_eV": 2.46, "stable_charges": [1, -1], "transition_levels": [{"charges": "+1/-1", "above_valence_band_eV": 1.45, "below_conduction_band_eV": 1.01}]}}}, "agreement": "The functionals r²SCAN, HSE06 and DD-RSH-CAM agree that this defect can turn positive (a donor level) or negative (an acceptor level), and that it is stable at a charge of +1 and −1. A level counts here however deep it is, and needn't dope the crystal. The one level that can be compared is (+1/−1): r²SCAN, HSE06 and DD-RSH-CAM put it 60%, 59% and 59% of the way up their gaps, and differ by 1% of the gap. These results aren't independent: the hybrids start from r²SCAN's structures and spins, or from each other's, and try no other charge, and r²SCAN takes HSE06's band edges.", "formation_energy_from_the_elements_in_mid_gap": {"about": "The guest comes from its element at 0 K, and any atom that it replaces returns to its own, so no compound limits their chemical potentials. The Fermi level is in the middle of HSE06's gap, and each method has its own lowest charge there. The elements have r²SCAN's structures and magnetic orders in each method, but for weak moments and moves worth under 0.05 eV, and any change that r²SCAN found in a larger supercell is added in each. Unless it's noted otherwise, the r²SCAN and rev-vdW-DF2 values are VASP's, shifted by our DFT code's difference from it on single points in r²SCAN. The HSE06 value comes from the same code and supercells as its levels, with no dispersion forces. The rev-vdW-DF2 value comes from single points in VASP on r²SCAN's structures and spins, at each charge within 0.5 eV of the lowest in r²SCAN. HSE06's and rev-vdW-DF2's formation energies haven't been checked against measurements.", "r²SCAN": {"program": "VASP, shifted towards our DFT code", "charge": 1, "energy_eV": 2.19}, "HSE06": {"program": "our DFT code", "charge": 1, "energy_eV": 2.27, "by_charge_with_fermi_level_at_valence_band_top_eV": {"+1": 1.12, "−1": 3.85}}, "rev-vdW-DF2": {"program": "VASP, shifted towards our DFT code", "charge": 1, "energy_eV": 1.96}, "agreement": {"on_the_sign": "they agree", "spread_eV": 0.31, "spread_as_percent_of_the_mean_size": 14}}, "explaining_quantities": {"about": "These are for the first supercell, and the charges that came out stable, except those whose energy is only an estimate. Each functional relaxes from the last one's structure, and stops once it's predicted to gain under 8 meV more (16 in r²SCAN, after its first step), so distances may be a few hundredths of an Å off its own minimum, or still the last one's. One k-point can split bonds that should be equal, by as much as 6% for a soft centre in a narrow gap, and so a splitting of that size doesn't show a real distortion. A guest's move off its site may be false too. Orbitals are Kohn–Sham ones at the supercell's one k-point, which misses the band edges, and count from that functional's own valence-band top with no correction for the cell's charge, so they aren't transition levels. The nearest atoms needn't all be bonded.", "host_band_edges_on_r²SCAN's_structure_with_the_mean_potentials_aligned": {"r²SCAN": {"valence_band_top_eV": 0.0, "conduction_band_bottom_eV": 1.94}, "HSE06": {"valence_band_top_eV": -0.29, "conduction_band_bottom_eV": 2.02}}, "host_static_permittivity_in_r²SCAN_principal_values": [10.0, 10.0, 10.0], "r²SCAN": {"moments_and_shares": "within VASP's atomic spheres", "by_charge": {"+1": {"nearest_atoms_Å": {"P": [2.11, 2.78], "Al": [2.22, 2.95]}, "largest_move_of_a_host_atom_Å": 0.82, "the_cell's_moment_μB": 0, "highest_filled_orbital": {"eV": -0.54, "percent_on_the_guest": 2}, "lowest_empty_orbital": {"eV": 2.15, "percent_on_the_guest": 9}}, "-1": {"nearest_atoms_Å": {"Al": [2.3, 2.3, 2.31], "Ga": [2.64], "P": [2.83, 2.83, 2.84]}, "largest_move_of_a_host_atom_Å": 0.2, "the_cell's_moment_μB": 0, "highest_filled_orbital": {"eV": -0.08, "percent_on_the_guest": 21}, "lowest_empty_orbital": {"eV": 2.4, "percent_on_the_guest": 2}}}}, "HSE06": {"moments_and_shares": "Hirshfeld's and Voronoi's, in our DFT code", "by_charge": {"+1": {"nearest_atoms_Å": {"P": [2.1, 2.78], "Al": [2.22, 2.96]}, "largest_move_of_a_host_atom_Å": 0.83, "the_cell's_moment_μB": 0, "highest_filled_orbital": {"eV": -0.58, "percent_on_the_guest": 2}, "lowest_empty_orbital": {"eV": 2.56, "percent_on_the_guest": 1}}, "-1": {"nearest_atoms_Å": {"Al": [2.31, 2.31, 2.31], "Ga": [2.65], "P": [2.82, 2.82, 2.82]}, "largest_move_of_a_host_atom_Å": 0.19, "the_cell's_moment_μB": 0, "highest_filled_orbital": {"eV": -0.13, "percent_on_the_guest": 12}, "lowest_empty_orbital": {"eV": 2.79, "percent_on_the_guest": 1}}}}, "DD-RSH-CAM": {"moments_and_shares": "Hirshfeld's and Voronoi's, in our DFT code", "by_charge": {"+1": {"nearest_atoms_Å": {"P": [2.1, 2.77], "Al": [2.22, 2.96]}, "largest_move_of_a_host_atom_Å": 0.83, "the_cell's_moment_μB": 0, "highest_filled_orbital": {"eV": -0.58, "percent_on_the_guest": 2}, "lowest_empty_orbital": {"eV": 2.74, "percent_on_the_guest": 1}}, "-1": {"nearest_atoms_Å": {"Al": [2.31, 2.31, 2.31], "Ga": [2.64], "P": [2.82, 2.83, 2.82]}, "largest_move_of_a_host_atom_Å": 0.2, "the_cell's_moment_μB": 0, "highest_filled_orbital": {"eV": -0.14, "percent_on_the_guest": 11}, "lowest_empty_orbital": {"eV": 2.97, "percent_on_the_guest": 1}}}}}, "structure": {"host": {"relaxed_in": "r²SCAN", "relaxed_by": "our DFT code", "cell": {"a": 5.473}, "sites": [["Ga", "1a", 0, 0, 0], ["Al", "3c", 0, 0.5, 0.5], ["P", "4e", 0.2502, 0.2502, 0.2502]], "starting_structure": "an ordered model of a disordered alloy, made by putting other elements into a structure from the Materials Project or the Crystallography Open Database and relaxing it with the learned potential PET-OMat"}, "defect_in_r²SCAN": {"supercell_vectors_Å": [[-5.473, -5.473, 5.473], [-5.473, 5.473, 5.473], [-5.473, 0.0, -10.945]], "the_16_nearest_atoms_from_the_guest_by_charge_Å": {"+1": [["P", 1.45, 0.36, 1.49], ["Al", -0.85, -1.87, -0.82], ["P", -1.97, -0.12, -1.95], ["Al", 2.52, 1.48, -0.35], ["Al", -0.38, 1.5, 2.55], ["P", 0.98, 2.66, -1.73], ["P", -1.75, 2.67, 0.99], ["Al", -0.41, 1.28, -3.11], ["Al", -3.15, 1.29, -0.4], ["P", 0.96, -2.89, -1.84], ["P", -1.86, -2.9, 0.99], ["Ga", 2.43, -1.55, 2.46], ["P", 3.68, -0.05, -1.72], ["P", -1.78, -0.04, 3.67], ["Al", -0.4, 4.04, -0.38], ["Ga", 2.32, -1.43, -3.12]], "-1": [["Al", -1.26, 1.27, -1.45], ["Al", 1.45, 1.27, 1.27], ["Al", -1.27, -1.45, 1.26], ["Ga", 1.53, -1.52, -1.52], ["P", 0.13, -0.13, 2.82], ["P", 0.14, 2.83, -0.14], ["P", -2.83, -0.14, -0.15], ["P", 0.11, -0.11, -2.95], ["P", 0.11, -2.95, -0.11], ["P", 2.96, -0.11, -0.1], ["Al", -4.05, 1.27, 1.23], ["Al", -1.24, 1.28, 4.05], ["Al", -1.25, 4.06, 1.26], ["P", -2.58, 2.59, 2.57], ["Ga", 1.49, -1.5, 4.1], ["Ga", 1.5, 4.09, -1.51]]}}}, "notes": {"on all the methods": ["Charges from +1 to −1 were calculated, in a supercell of 48 atoms whose images lie 9.5 Å apart. There, at one mean-value k-point, away from Γ, VASP relaxed 70 defect structures with PBEsol, and then, with r²SCAN, the best at each charge that the defect held. A relaxation stops, often at its first step in the second functional, once it is predicted to gain under 4 meV more in the first or 8 meV in the second (16 after its first step), and that gain is counted. One that runs out of steps may have up to 50 meV left. The size correction (after Kumagai and Oba) uses a static permittivity of 10.0. Of the structures in PBEsol, 48 began from random places, at charges of +1 and −1. An earlier best structure at each such charge was also relaxed further in PBEsol, towards a tolerance of 0.2 meV. Where PBEsol left other forms near the best there, the lowest few were relaxed in r²SCAN too. Last, four in PBEsol began from the best structure of a nearby charge. That stage found no clearly lower state that is counted. Since the first supercell's size can decide between close structures, three more of them, at a charge of +1, were relaxed in r²SCAN in a larger one too. No clearly lower state came of that.", "Only its likeliest places and some random ones were calculated, so a lower one may have been missed.", "A guest that takes a host atom's site, and leaves that atom between the others, can count as this defect too, but the search often misses such forms. The values aren't compared with those of the two as separate defects, which may cost less.", "Only the nearest neighbours are listed, so longer bonds may be left out.", "Every value leaves out spin–orbit coupling, which in r²SCAN narrows the host's gap by 0.02 eV (1%).", "The host was relaxed with its symmetry kept. On a coarser k-mesh that both codes took, VASP's gap with the supercell's PAW files differs from our DFT code's in HSE06 by +0.003 eV (+0.1%), and in DD-RSH-CAM by +0.009 eV (+0.4%).", "DD-RSH-CAM's share of exact exchange comes from the electronic permittivity in r²SCAN, and wasn't made self-consistent. Fitted to the screening in the random-phase approximation on r²SCAN's bands, its inverse range is 1.24 Å⁻¹.", "The search can still miss a lower structure. In 91 settled defects of a random sample, twelve further random starting structures at each charge that they held lowered the least energy at some Fermi level by over 0.1 eV in 11, in r²SCAN's first supercell. The median of those falls was 0.4 eV (17% of the gap), and the largest 1.9 eV. Counting unstable charges too, 27 of 424 states fell by over 0.1 eV. This record's search had one more round than was tested there, and how often that still misses a structure wasn't measured.", "To scale any error here, 0.1 eV is 4.3% of this crystal's gap in HSE06. The tests and other runs of ours that the methods' notes cite mostly used earlier builds of the programs."], "on r²SCAN": ["Aligned by the mean electrostatic potential, HSE06's valence-band top lies 0.29 eV below r²SCAN's, and its conduction-band bottom 0.08 eV above r²SCAN's, whose gap is 1.94 eV with the supercell's settings. Unless it is said below, a deep level stays put while those edges move, so its depth changes by that edge's shift.", "With r²SCAN, VASP also relaxed the states that are stable or nearly so in a larger supercell, of 96 atoms whose images lie 13.4 Å apart, and corrected them likewise. That changed their energies by +0.11 eV at +1, +0.06 eV at 0, +0.10 eV at 0 with the electron trapped and +0.03 eV at −1. The results include those changes, while the structures are the first cell's. Any other charge takes the change of the nearest one that was repeated without a trapped carrier. Counting from the valence-band top, the first cell alone gave (+1/−1) at 1.42 eV. A still larger cell might move the formation energy by up to as much again, either way.", "The level (+1/−1) takes more than one electron at once (negative U), and there the charge 0 lies 0.23 eV higher with its electron self-trapped (and its self-interaction taken out).", "At a charge of −1, it has 3 Al at 2.30 Å and 1 Ga at 2.64 Å. At a charge of +1, it has 1 P at 2.11 Å and 1 Al at 2.22 Å, and one P atom has moved 0.8 Å away from it.", "These energies put the crystal 3 meV per atom above its competing phases of other formulas, which is within the functional's error, so it is taken as level with them, which narrows the chemical potentials' range or fixes them. From its element at 0 K, whatever else that would form, it costs 1.88 eV less.", "These further numbers aren't settled. The distortion that traps the electron costs 0.73 eV, so that its light would peak at 0.88 eV.", "With the Fermi level at the valence-band top, the formation energy is 4.53 eV at a charge of 0. By these runs that charge is never stable.", "Cl₂ is taken as no richer than at 1000 K and 1 bar, and all else is at 0 K.", "The chemical potentials rest on energies at 0 K in r²SCAN, by our DFT code, of the elements, the host and any competing phases, each relaxed within its symmetry and searched for lower magnetic states in small cells. Those phases were picked from lists of known and predicted crystals by earlier calculations and learned potentials' estimates, so one may have been missed. Unmeasured cells that seem to be only the host with a little of the guest weren't counted."], "on HSE06": ["Our DFT code then relaxed the perfect cell and four of the defect's structures in HSE06, on the same lattice. The perfect cell's atoms hardly moved. The valence-band top and the gap of 2.31 eV are HSE06's by our DFT code for the crystal's own cell, whose atoms were relaxed likewise, but on a k-mesh and with its symmetry kept. That hardly changed the gap.", "At each structure's end our DFT code searched for a lower electronic state, with the net spin free. The atoms were held in that search, so it can miss a state that is lower only once they have moved. For the states that count it found none more than 0.03 eV lower.", "With r²SCAN, VASP also relaxed the states that are stable or nearly so in a larger supercell, of 96 atoms whose images lie 13.4 Å apart, and corrected them likewise. That changed their energies by +0.11 eV at +1, +0.10 eV at 0 and +0.03 eV at −1. HSE06 wasn't run in that cell, and its energies at those charges are given the same changes. Any other charge takes the change of the nearest one that was repeated without a trapped carrier. Where its own electron is spread and not trapped, that state takes the change of the one without it.", "As the Fermi level rises through the gap, the defect's charge goes from +1 to −1. (+1/−1) lies 1.37 eV above the valence-band top and 0.94 eV below the conduction-band bottom. It takes more than one electron at once (negative U), and there the charge 0 lies 0.39 eV higher.", "Counting from the valence-band top, the study from r²SCAN's energies, in the same gap, has (+1/−1) at 1.39 eV.", "At a charge of −1, it has 3 Al at 2.31 Å and 1 Ga at 2.65 Å. At a charge of +1, it has 1 P at 2.10 Å and 1 Al at 2.22 Å, and one P atom has moved 0.8 Å away from it.", "The defect's own relaxation in HSE06 gained 0.01 eV at +1, 0.01 eV at 0 and 0.01 eV at −1.", "The following capture's numbers are only for information, and aren't settled, since one of its two states isn't counted as stable. At a charge of 0 the defect can capture an electron from the conduction-band bottom, which frees 1.33 eV. The atoms then rearrange, by 13.4 amu^½ Å in mass-weighted distance, and give 1.37 eV to phonons, which is more than that, so it gives off no light. An atom moves by 1.5 Å or more, even to the nearest copy of the final structure. Any error in HSE06's gap passes into these energies. So this capture's relaxation may include a step from one well to another, which one pair of parabolas doesn't describe, and no phonon energy, Huang–Rhys factor, barrier or width is given. This capture is at the level (0/−1), 0.98 eV above the valence-band top and 1.33 eV below the conduction-band bottom. That isn't among the levels above, since the state at a charge of 0 misses being stable by 0.39 eV where it comes nearest. In that state, with one unpaired electron and 47% of the atoms' spin on one P, it has 1 Al at 2.14 Å and 1 P at 2.48 Å, and one P atom has moved 1.3 Å away from it."], "on DD-RSH-CAM": ["Our DFT code then relaxed the perfect cell and four of the defect's structures in DD-RSH-CAM, on the same lattice. The perfect cell's atoms moved by up to 0.01 Å, which gained 0.01 eV, and the defect's structures were given the same moves beforehand. The valence-band top and the gap of 2.46 eV are DD-RSH-CAM's by our DFT code for the crystal's own cell, whose atoms were relaxed likewise, but on a k-mesh and with its symmetry kept. That widened the gap by 0.01 eV. DD-RSH-CAM's share of exact exchange falls from 100% at short range to 13% at long range, which is the inverse of the crystal's electronic permittivity, and is half way between at 0.4 Å.", "At each structure's end our DFT code searched for a lower electronic state, with the net spin free. The atoms were held in that search, so it can miss a state that is lower only once they have moved. For the states that count it found none more than 0.03 eV lower.", "With r²SCAN, VASP also relaxed the states that are stable or nearly so in a larger supercell, of 96 atoms whose images lie 13.4 Å apart, and corrected them likewise. That changed their energies by +0.11 eV at +1, +0.10 eV at 0 and +0.03 eV at −1. DD-RSH-CAM wasn't run in that cell, and its energies at those charges are given the same changes. Any other charge takes the change of the nearest one that was repeated without a trapped carrier. Where its own electron is spread and not trapped, that state takes the change of the one without it.", "As the Fermi level rises through the gap, the defect's charge goes from +1 to −1. (+1/−1) lies 1.45 eV above the valence-band top and 1.01 eV below the conduction-band bottom. It takes more than one electron at once (negative U), and there the charge 0 lies 0.41 eV higher.", "Counting from the valence-band top, the study from r²SCAN's energies, in HSE06's gap of 2.3 eV, has (+1/−1) at 1.39 eV. That puts (+1/−1) 0.92 eV below HSE06's conduction-band bottom.", "At a charge of −1, it has 3 Al at 2.31 Å and 1 Ga at 2.64 Å. At a charge of +1, it has 1 P at 2.10 Å and 1 Al at 2.22 Å, and one P atom has moved 0.8 Å away from it.", "The defect's own relaxation in DD-RSH-CAM gained 0.01 eV at +1, 0.01 eV at 0 and 0.01 eV at −1.", "The following capture's numbers are only for information, and aren't settled, since one of its two states isn't counted as stable. At a charge of 0 the defect can capture an electron from the conduction-band bottom, which frees 1.42 eV. The atoms then rearrange, by 13.4 amu^½ Å in mass-weighted distance, and give 1.39 eV to phonons, so the emission peaks at 0.03 eV. An atom moves by 1.5 Å or more, even to the nearest copy of the final structure. Any error in DD-RSH-CAM's gap passes into these energies. So this capture's relaxation may include a step from one well to another, which one pair of parabolas doesn't describe, and no phonon energy, Huang–Rhys factor, barrier or width is given. This capture is at the level (0/−1), 1.05 eV above the valence-band top and 1.42 eV below the conduction-band bottom. That isn't among the levels above, since the state at a charge of 0 misses being stable by 0.41 eV where it comes nearest. In that state, with one unpaired electron and 47% of the atoms' spin on one P, it has 1 Al at 2.14 Å and 1 P at 2.47 Å, and one P atom has moved 1.3 Å away from it."]}, "run_times": ["HSE06 single point, with a search for lower states, in our DFT code, 2 runs (48 to 49 atoms): 68 to 295 s each on 8 vCPUs (Intel Xeon).", "HSE06 relaxation, with a search for lower states, in our DFT code, 5 runs (48 to 49 atoms): 137 to 223 s each on 8 vCPUs (AMD EPYC, Intel Xeon).", "HSE06 band edges of the host in our DFT code, 2 runs (8 atoms): 9 to 33 s each on 16 vCPUs (AMD EPYC, Intel Xeon).", "HSE06 relaxation of the host's own cell in our DFT code (8 atoms): 13 s on 8 vCPUs (AMD EPYC).", "DD-RSH-CAM single point, with a search for lower states, in our DFT code, 2 runs (48 to 49 atoms): 68 to 145 s each on 8 vCPUs (AMD EPYC).", "DD-RSH-CAM relaxation, with a search for lower states, in our DFT code, 5 runs (48 to 49 atoms): 147 to 665 s each on 8 vCPUs (AMD EPYC, Intel Xeon).", "DD-RSH-CAM band edges of the host in our DFT code, 2 runs (8 atoms): 9 to 14 s each on 16 vCPUs (AMD EPYC).", "DD-RSH-CAM relaxation of the host's own cell in our DFT code (8 atoms): 17 s on 8 vCPUs (AMD EPYC).", "HSE06 single point of a reference in our DFT code (2 atoms): 5 s on 8 vCPUs (AMD EPYC).", "r²SCAN single point, with a search for lower states, in our DFT code, 3 runs (48 to 49 atoms): 26 to 43 s each on 8 vCPUs (AMD EPYC, Intel Xeon).", "r²SCAN single point of a reference in our DFT code (2 atoms): 4 s on 8 vCPUs (AMD EPYC)."]}